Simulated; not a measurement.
{"formula": "MgV4S8", "space_group": "R-3m", "property": "relaxed structure and formation energy", "method": {"name": "r²SCAN", "program": "dft", "known_error": "On magnetic metals in our tests, it missed measured formation enthalpies by 0.08 eV per atom and volumes by 2% on average. Its competing phases and elements may have used any of our builds. Put on one zero, their energies agreed within 0.13 meV per atom in nine of ten, but about one magnetic run in fifty ended in another state."}, "notes": ["A learned potential took the relaxation's first steps, and DFT finished it. No distortion of lower symmetry was looked for, except any that an order of spins or orbitals brings, so the crystal may be unstable against one.", "The hull is built from a list of measured and predicted phases of these elements, in the same method. Most of those were relaxed by a learned potential and then loosely by DFT, which in a few left the potential's cell as it was.", "In our tests the cohesive energies of 22 transition metals missed by 0.4 eV per atom on average, and a compound carries its elements' errors in proportion.", "A label such as V1 counts that element's sites, in the structure's order.", "The formation energy is relative to hcp Mg, bcc V and orthorhombic S₈.", "The relaxed crystal is itself among the listed phases, one from the Materials Project.", "r²SCAN can give a metal moments that are too large, or that the real one lacks, and can choose the wrong order."], "caution": "Some of these results are doubtful; see the notes after them.", "structure": {"cell": {"a": 6.683, "c": 18.714}, "sites": [["Mg", "3a", 0, 0, 0], ["V", "3b", 0, 0, 0.5], ["V", "9d", 0.5, 0, 0.5], ["S", "6c", 0, 0, 0.2408], ["S", "18h", 0.1669, 0.8331, 0.5766]], "relaxed_in": "r²SCAN", "before_relaxation": {"source": "a calculated one from the Materials Project", "space_group": "R-3m", "cell": {"a": 6.522, "c": 19.267}, "sites": [["Mg", "3a", 0, 0, 0], ["V", "3b", 0, 0, 0.5], ["V", "9d", 0.5, 0, 0.5], ["S", "6c", 0, 0, 0.2411], ["S", "18h", 0.1664, 0.8336, 0.576]]}}, "values": {"formation_energy_eV_per_atom": -1.167, "energy_above_hull_meV_per_atom": 54, "cohesive_energy_eV_per_atom": 4.55, "band_gap_eV": 0.0, "states_at_fermi_level_per_eV_per_atom": 0.19, "unenhanced_sommerfeld_coefficient_mJ_per_K2_per_mol_of_atoms": 0.46, "density_g_per_cm3": 3.33, "volume_Å3_per_atom": 18.56, "magnetic_order": "antiferromagnetic", "kind_of_order_is_decided_in_this_method": false, "net_moment_μB_per_formula_unit": 0.0, "dimensions_of_bonding": 3, "is_polar": false, "nearest_neighbours_Å": {"V–S": 2.38, "Mg–S": 2.56}, "neighbours": {"Mg": "6 S at 2.56 Å [MgS₆ octahedron, angles 81 to 99°]", "V1": "6 S at 2.41 Å [VS₆ octahedron]", "V2": "6 S (2 at 2.38 and 4 at 2.40 Å) [VS₆ octahedron]", "S1": "3 V at 2.38 Å", "S2": "3 V (2 at 2.40 and 1 at 2.41 Å) and 1 Mg at 2.56 Å"}, "shortest_distances_of_other_pairs_Å": {"V–V": 3.34, "Mg–V": 3.67}, "lowest_mixture_of_other_formulas": [{"formula": "V5S8", "space_group": "C2/m", "share_of_atoms": 0.75, "formation_energy_eV_per_atom": -1.2, "structure_is_from": "the Materials Project"}, {"formula": "MgS", "space_group": "Fm-3m", "share_of_atoms": 0.154, "formation_energy_eV_per_atom": -1.677, "structure_is_from": "the Materials Project"}, {"formula": "VS4", "space_group": "C2/c", "share_of_atoms": 0.096, "formation_energy_eV_per_atom": -0.657, "structure_is_from": "the Materials Project"}], "energy_above_that_mixture_meV_per_atom": 54}, "notes_on_the_results": {"notes": ["The states at the Fermi level are averaged over about 0.1 eV. Its bands overlap so little that this average may be what gives it most of them, so they and the Sommerfeld coefficient are only rough.", "Through its 6 S, Mg shares edges with 6 V, and corners with 6 V. Through its 6 S, V1 shares edges with 6 V, and corners with 6 Mg. Through its 6 S, V2 shares edges with 2 Mg and 6 V.", "Another structure of this formula, one from the Materials Project in space group F-43m, lies 43 meV per atom below the crystal. That structure has a formation energy of −1.210 eV per atom and 18.5 Å³ per atom, and is listed with 13 atoms in its primitive cell. On its own mesh of k-points, that structure's gap is 0.7 eV in r²SCAN (a full calculation may find another magnetic order, and a gap that differs by about 1 eV).", "The magnetic order is undecided, since the lowest states are too close to rank with confidence.", "Against the structure on which the magnetic orders were first compared, the lowest one's relaxation strains the crystal by up to 1.6%.", "The V ions lie on a symmetry axis and, by a rough count from the net moment, may have their d level partly filled, and no run started from a Jahn–Teller distortion that alternates from ion to ion. So r²SCAN could have missed a gap that needs such a distortion, or an order of the orbitals or charges.", "It has no gap, as the valence and conduction bands overlap, by at least 0.09 eV.", "Its bands, in r²SCAN, touch or overlap only slightly, and that functional can close a real gap.", "The search for the ground state has two passes, and its times and messages cover both. That descent is used where it ends clearly lower. The competing phases had no such descent, so a magnetic one may have a lower state too, which would raise the crystal against it.", "The filling of the orbitals can lower the symmetry, and so split sites and k-points that would be equivalent. The space group, polarity and names of k-points here are those of the structure with any slight distortion averaged out."]}, "run_times": {"relaxation_and_ground_state": ["The learned potential PET-OMat, first guess at the structure, which DFT may not use (13 atoms): 9 s on 4 vCPUs (AMD EPYC).", "r²SCAN single point, 4 runs (13 atoms): from 11 s (162 k-points, light settings) to 23 s (162 k-points, spin-polarised, light settings) on 4 vCPUs (Intel Xeon), summing to 72 s.", "r²SCAN single point, 10 runs (spin-polarised): from 10 s (13 atoms, 8×8×8 k-mesh) to 58 s (26 atoms, 100 k-points, light settings) on 16 vCPUs, summing to 4.4 min.", "r²SCAN relaxation, 2 runs (spin-polarised): 12 s (13 atoms, 196 k-points, 6 steps) and 3.8 min (26 atoms, 100 k-points, 15 steps) on 16 vCPUs.", "r²SCAN single point, 2 runs (spin-polarised): 39 s (13 atoms, 162 k-points, light settings) and 2.6 min (26 atoms, 256 k-points) on 4 vCPUs (Intel Xeon).", "r²SCAN single point, 3 runs (spin-polarised): from 11 s (26 atoms, 81 k-points, light settings) to 52 s (26 atoms, 256 k-points) on 16 vCPUs, summing to 98 s.", "r²SCAN relaxation, 2 runs (spin-polarised, 5 steps): 65 s (13 atoms, 196 k-points) and 95 s (26 atoms, 100 k-points) on 16 vCPUs (Intel Xeon).", "r²SCAN relaxation, 2 runs (spin-polarised, 5 steps): 3.7 min (13 atoms, 196 k-points) and 7.9 min (26 atoms, 100 k-points) on 4 vCPUs (Intel Xeon).", "r²SCAN search for the lowest filling of the orbitals, 3 runs (spin-polarised): from 74 s (13 atoms, 162 k-points, light settings) to 3.9 min (26 atoms, 256 k-points) on 4 vCPUs (Intel Xeon), summing to 6.6 min.", "r²SCAN relaxation, 4 runs (spin-polarised, 5 steps): from 1.8 min (13 atoms, 160 k-points) to 6.7 min (26 atoms, 100 k-points) on 4 vCPUs (Intel Xeon), summing to 15 min.", "r²SCAN relaxation (13 atoms, 8×8×8 k-mesh, spin-polarised, 5 steps): 68 s on 16 vCPUs (Intel Xeon).", "r²SCAN single point (26 atoms, 256 k-points, spin-polarised): 2.0 min on 4 vCPUs (Intel Xeon).", "r²SCAN single point with band energies (26 atoms, 256 k-points, bands at 68 k-points, spin-polarised): 49 s on 16 vCPUs (Intel Xeon).", "r²SCAN single point with band energies, 2 runs (26 atoms, 256 k-points, spin-polarised): 2.6 min (bands at 25 k-points) and 3.3 min (bands at 15 k-points) on 4 vCPUs (Intel Xeon).", "r²SCAN search for the lowest filling of the orbitals with band energies (26 atoms, 256 k-points, bands at 68 k-points, spin-polarised): 1.7 min on 16 vCPUs (Intel Xeon).", "r²SCAN search for the lowest filling of the orbitals with band energies, 2 runs (26 atoms, 256 k-points, spin-polarised): 4.0 min (bands at 25 k-points) and 4.1 min (bands at 15 k-points) on 4 vCPUs (Intel Xeon).", "Together these used 8.0 vCPU-hours."]}}